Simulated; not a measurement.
{"formula": "BaSnSeS", "space_group": "P6_3mc", "property": "spin–orbit splittings at the band edges", "method": {"name": "r²SCAN with spin–orbit coupling", "program": "dft", "known_error": "In our tests on 11 semiconductors with no atom heavier than tellurium, r²SCAN's split-off energies were typically 5% under the measured ones (in Carrier and Wei, arXiv:cond-mat/0403409), while its gaps are usually too narrow, and its spin splittings have had only one test against measurement (Sakano et al., arXiv:1205.3005)."}, "notes": ["The bands, and so the gap, were made self-consistent with spin–orbit coupling, with no atom moved.", "Coordinates of k are in the reciprocal axes of the conventional cell."], "caution": "The crystal's structure or ground state is in some doubt; see the notes after the results.", "values": {"r²SCAN_gap_without_the_coupling_eV": 0.91, "r²SCAN_gap_with_the_coupling_eV": 0.82, "valence_top_at": "near k = (0.33, 0.33, 0)", "conduction_bottom_at": "near k = (0, 0, 0.33)", "valence_spin_splitting_meV": 5, "conduction_spin_splitting_meV": 0}, "structure": {"cell": {"a": 5.077, "c": 11.851}, "sites": [["Ba", "2b", "1/3", "2/3", 0], ["Sn", "2a", 0, 0, 0.2239], ["Se", "2b", "1/3", "2/3", 0.6984], ["S", "2a", 0, 0, 0.4322]], "relaxed_in": "r²SCAN+rVV10", "starting_structure": "a calculated one from the Alexandria database"}, "ground_state": {"method": "r²SCAN+rVV10", "program": "dft", "energy_above_hull_meV_per_atom": 147, "magnetic_order": "none"}, "notes_on_the_results": {"notes": ["Without the coupling, neither edge is a threefold level that lies clear of the other bands, so no split-off energy is given.", "Spins at the valence edge: the band's two branches lie 4.7 meV apart. The edge is a valley away from the k-points at which time reversal makes them meet, so it has no linear coefficient.", "Spins at the conduction edge: the band's two branches lie within 1 meV of each other. The edge lies 0.088 Å⁻¹ from A, where time reversal makes them meet, and 7.7 meV lower than the band there. That is more than the splitting, so the edge has been moved by something else, and no linear coefficient describes it.", "The remaining notes are on the crystal's structure and ground state.", "At its size, the gap in r²SCAN+rVV10 is typically 20 to 40% too narrow, by our tests, and can be under half the real one."]}, "run_times": {"this_property": ["r²SCAN single point, 2 runs (8 atoms): 9 s (50 k-points) and 14 s (256 k-points) on 4 vCPUs (AMD EPYC).", "r²SCAN single point with band energies, 2 runs (8 atoms, 50 k-points): 16 s (bands at 19 k-points) and 24 s (bands at 36 k-points) on 4 vCPUs (Intel Xeon).", "r²SCAN+SOC single point with band energies (8 atoms, 50 k-points, with a search for the band edges over many further k-points): 20 s on 16 vCPUs (AMD EPYC).", "Together these used 9.5 vCPU-minutes."]}}